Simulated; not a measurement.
{"formula": "Ba2PtH6", "space_group": "Cmce", "property": "elastic stiffness", "method": {"name": "r²SCAN, from the stresses under strains of about 1% with the atoms relaxed, at 0 K", "program": "dft", "known_error": "In our tests of r²SCAN on semiconductors and insulators without moments, the bulk modulus was typically 6% from the measured one (167 crystals), and the shear modulus 4%, mostly too high (57)."}, "notes": ["The constants are the independent ones, in Voigt's notation, with x along a and y in the plane of a and b.", "The first three moduli are a polycrystal's, as Hill's means of Reuss's and Voigt's bounds, and they give the sound speeds and the Debye temperature. The hydrostatic bulk modulus is a single crystal's, in the limit of zero pressure. The minimum conductivity is Cahill's estimate of what vibrations alone would carry in the same solid fully disordered, at high temperature, and isn't the crystal's.", "An elastically stable crystal can still have unstable vibrations.", "The values leave out spin–orbit coupling.", "The remaining notes are on the crystal's structure and ground state.", "The gap in r²SCAN is typically 20 to 30% too narrow, by our tests."], "values": {"bulk_modulus_GPa": 39.0, "shear_modulus_GPa": 22.0, "young_modulus_GPa": 55.6, "poisson_ratio": 0.26, "elastically_stable": true, "elastic_constants_GPa": {"C11": 60.6, "C12": 25.7, "C13": 25.7, "C22": 63.2, "C23": 30.8, "C33": 63.2, "C44": 29.1, "C55": 24.3, "C66": 24.2}, "density_g_per_cm3": 6.07, "hydrostatic_bulk_modulus_GPa": 38.9, "bulk_modulus_bounds_GPa": [38.9, 39.0], "shear_modulus_bounds_GPa": [21.5, 22.5], "universal_anisotropy_index": 0.23, "bulk_over_shear_modulus": 1.77, "young_moduli_along_x_y_z_GPa": [46.5, 44.7, 44.7], "linear_compressibilities_along_x_y_z_per_TPa": [9.74, 7.98, 7.98], "longitudinal_sound_speed_km_per_s": 3.36, "transverse_sound_speed_km_per_s": 1.9, "mean_sound_speed_km_per_s": 2.12, "debye_temperature_K": 259, "minimum_lattice_thermal_conductivity_W_per_m_K": 0.67}, "structure": {"cell": {"a": 14.505, "b": 5.991, "c": 5.992}, "sites": [["Ba", "8d", 0.3584, 0, 0], ["Pt", "4a", 0, 0, 0], ["H", "8d", 0.114, 0, 0], ["H", "8e", 0.25, 0.2502, 0.25], ["H", "8f", 0, 0.1965, 0.1965]], "relaxed_in": "r²SCAN", "starting_structure": "a calculated one from the Materials Project"}, "ground_state": {"method": "r²SCAN", "program": "dft", "energy_above_hull_meV_per_atom": 0, "magnetic_order": "none"}, "run_times": {"this_property": ["r²SCAN relaxation in a fixed cell for the elastic constants, 7 runs (18 atoms, 72 k-points): from 8 s (3 steps) to 14 s (4 steps) on 16 vCPUs (AMD EPYC), summing to 75 s."]}}